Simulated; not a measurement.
{"formula": "Tl2SbI5", "space_group": "C2/m", "property": "electric field gradients and quadrupole couplings", "method": {"name": "r²SCAN+rVV10", "program": "dft", "known_error": "In our tests on 74 crystals, 83 quadrupole couplings of various elements lay typically 10% from the measured ones, and within 25% four times in five, though small ones can be far off."}, "notes": ["The gradients are for atoms at rest. Vzz is the tensor's principal value of largest size. A coupling is the size of eQVzz/h, for the isotope's tabulated quadrupole moment Q (Stone, IAEA, INDC(NDS)-0833, 2021). A site's number counts its element's sites in the structure's order.", "Spin–orbit coupling is left out, which can move the gradients at and beside Tl, Sb and I. In our tests it moved some heavy elements' by next to nothing, and Bi's in Bi₂Se₃ by over half.", "We haven't compared a gradient at Tl with measurement, so the known error doesn't cover it.", "The remaining notes are on the crystal's structure and ground state.", "The ground state's two gaps alone don't show whether spin–orbit coupling has inverted the bands.", "With spin–orbit coupling a gap in r²SCAN+rVV10 is usually too narrow, unless the bands are inverted, so it needn't be nearer the real one than the gap without."], "caution": "The crystal's structure or ground state is in some doubt; see the notes after the results.", "structure": {"cell": {"a": 13.131, "b": 6.006, "c": 9.79, "beta": 116.32}, "sites": [["Tl", "4i", 0.2477, 0, 0.6636], ["Sb", "2a", 0, 0, 0], ["I", "2b", 0, 0.5, 0], ["I", "4i", 0.006, 0, 0.3104], ["I", "4i", 0.255, 0, 0.1669]], "relaxed_in": "r²SCAN+rVV10", "starting_structure": "a calculated one from the Alexandria database"}, "values": {"sites": {"Tl": {"Vzz_1e21_V_per_m2": 5.15, "asymmetry": 0.11}, "Sb": {"Vzz_1e21_V_per_m2": 5.27, "asymmetry": 0.11, "isotope": "121Sb", "quadrupole_coupling_size_MHz": 69.2, "highest_NQR_line_MHz": 20.7}, "I1": {"Vzz_1e21_V_per_m2": 66.9, "asymmetry": 0.38, "Vzz_axis": "along b (towards a neighbouring Sb)", "isotope": "127I", "quadrupole_coupling_size_MHz": 1113, "highest_NQR_line_MHz": 325}, "I2": {"Vzz_1e21_V_per_m2": 36.8, "asymmetry": 0.4, "Vzz_axis": "along c (towards a neighbouring Sb)", "isotope": "127I", "quadrupole_coupling_size_MHz": 613, "highest_NQR_line_MHz": 179}, "I3": {"Vzz_1e21_V_per_m2": 31.0, "asymmetry": 0.58, "Vzz_axis": "towards a neighbouring Sb", "isotope": "127I", "quadrupole_coupling_size_MHz": 516, "highest_NQR_line_MHz": 146}}}, "ground_state": {"method": "r²SCAN+rVV10", "program": "dft", "energy_above_hull_meV_per_atom": 88, "magnetic_order": "none"}, "notes_on_the_results": {"notes": ["By Löwdin's projections, I1's p orbital along the axis of Vzz holds 1.42 electrons, and the two across it 1.87 each on average; I2's p orbital along the axis of Vzz holds 1.57 electrons, and the two across it 1.84 each on average; I3's p orbital along the axis of Vzz holds 1.60 electrons, and the two across it 1.82 each on average. These counts move charge from anions to cations, so they compare only between sites with like neighbours, and to about 0.03 electron. In our tests such counts followed large changes of a gradient, but not always those of about 10%.", "The remaining notes are on the crystal's structure and ground state.", "The crystal's relaxation began in space group C2 with 8 atoms in the primitive cell, and ended within 0.03 Å of the higher symmetry of space group C2/m.", "In r²SCAN+rVV10, a gap as narrow as this crystal's is often half the real one, or less."]}, "run_times": {"this_property": ["r²SCAN+rVV10 single point with electric field gradients (8 atoms, 120 k-points): 47 s on 4 vCPUs (Intel Xeon).", "r²SCAN+rVV10 single point (8 atoms, 120 k-points): 58 s on 4 vCPUs (Intel Xeon).", "Together these used 7.0 vCPU-minutes."]}}